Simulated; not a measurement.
{"formula": "Ta4Ni2N", "space_group": "Fd-3m", "property": "vacancy", "of": {"defect": "Ta vacancy", "site": ["Ta", "48f", 0.441, 0.125, 0.125], "charge": 0}, "method": {"name": "r²SCAN supercell, relaxed in a fixed cell", "program": "dft", "known_error": "In 25 pure metals the vacancy's energy was 0.3 eV from the measured one on average and up to 1.1 eV off; no alloy or metallic compound was checked, and of magnetic compounds only two oxides, whose O vacancies were 0.3 and 0.9 eV too high."}, "notes": ["It is in a supercell of 56 atoms that repeats every 8.2 Å.", "In the compound the chemical potential of Ta is at most its element's, and wherever it is lower, the vacancy costs less by as much.", "An element's sites are numbered in the order in which the structure lists them.", "The values leave out spin–orbit coupling."], "structure": {"origin_choice": 2, "cell": {"a": 11.537}, "sites": [["Ta", "16c", 0, 0, 0], ["Ta", "48f", 0.441, 0.125, 0.125], ["Ni", "32e", 0.205, 0.205, 0.205], ["N", "16d", 0.5, 0.5, 0.5]], "relaxed_in": "r²SCAN", "starting_structure": "a calculated one from the Materials Project"}, "values": {"formation_energy_with_its_atom_put_in_its_element_eV": 3.45, "the_same_with_no_atom_moved_eV": 3.71, "element_as": "bcc Ta (space group Im-3m)", "change_of_net_moment_muB": 0.0}, "ground_state": {"method": "r²SCAN", "program": "dft", "energy_above_hull_meV_per_atom": 0, "magnetic_order": "none"}, "notes_on_the_results": {"notes": ["Of the sites that DFT relaxed, the cheapest is Ta2.", "Relaxing moves the nearest atoms: 2 N by 0.05 Å outwards.", "A learned potential (PET-OMat) gave DFT its first guesses, and found no other low minimum by pushing the atoms around this vacancy. Also relaxed: Ta1, 0.50 eV higher (its largest move is Ni's 0.24 Å). That comparison is only on the relaxation's coarser k-points."]}, "run_times": {"this_property": ["The learned potential PET-OMat, relaxations of a supercell with a vacancy (55 atoms, 2 defect positions): 29 s on 16 vCPUs (AMD EPYC).", "r²SCAN relaxation in a fixed cell, 3 runs (25 k-points, 4 steps): from 38 s (55 atoms) to 2.0 min (56 atoms) on 16 vCPUs (Intel Xeon), summing to 4.2 min.", "r²SCAN single point, 7 runs (55 atoms): from 10 s (25 k-points) to 8.2 min (196 k-points) on 16 vCPUs, summing to 16 min.", "r²SCAN single point (28 atoms, 392 k-points): 8 s on one H100 GPU.", "r²SCAN single point (28 atoms, 50 k-points): 14 s on 4 vCPUs (AMD EPYC).", "Together these used 5.5 vCPU-hours and 8 s of an H100.", "Its runs, timed or not, include those on the perfect crystal, but not any shared ones behind its element's energy."]}}